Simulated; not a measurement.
{"formula": "LiAcNpO5", "space_group": "C2/c", "property": "Mössbauer parameters", "of": {"nucleus": "237Np"}, "method": {"name": "r²SCAN", "program": "dft", "known_error": "In our tests its isomer shifts missed 6 measured ones by 6 mm/s on average, of a range of 92."}, "notes": ["The parameters are for atoms at rest. They are calculated with harder PAW data than usual. Velocities are for the γ ray of 59.54 keV. They are calculated without the U, on the structure and in the magnetic order that r²SCAN+U gave. The coupling is eQVzz, for the ground level's tabulated quadrupole moment Q of +3886 mb (Stone, IAEA, INDC(NDS)-0833, 2021).", "The isomer shift is against NpAl₂, from the density at the nucleus by a straight line that is fitted to the measured shifts of 6 sites. So few sites, of which only one is in a metal, make the known error itself unsure. The one of Np(VI) was missed by 16 mm/s when it was left out of the fit. We haven't compared this nucleus's calculated couplings with measured ones.", "Spin–orbit coupling is left out, which can move the gradients at and beside Np. In our tests it moved some heavy elements' by next to nothing, and Bi's in Bi₂Se₃ by over half.", "The gradients are those of the magnetic state, whose order, uneven filling of the orbitals or slight distortion can give a site a gradient or an asymmetry that the structure's symmetry forbids.", "The line was fitted to shifts from −57 to +35 mm/s, so one outside that range may be further off.", "The remaining notes are on the crystal's structure and ground state.", "The ground state's moments on neptunium are the spins alone, without the orbital moments that spin–orbit coupling brings. The real moments on neptunium, and their order, may be quite different, or they may vanish.", "With spin–orbit coupling a gap in r²SCAN+U is usually too narrow, so it needn't be nearer the real one than the gap without.", "r²SCAN+U can choose the wrong magnetic order, or give one to a crystal that really has none."], "caution": "The crystal's structure or ground state is in some doubt; see the notes after the results.", "values": {"sites": {"Np": {"isomer_shift_mm_per_s": -63, "quadrupole_coupling_mm_per_s": null}}}, "structure": {"cell": {"a": 6.895, "b": 9.678, "c": 7.879, "beta": 112.2}, "sites": [["Li", "4e", 0, 0.3122, 0.25], ["Ac", "4e", 0, 0.6656, 0.25], ["Np", "4a", 0, 0, 0], ["O", "4e", 0, 0.9194, 0.25], ["O", "8f", 0.0993, 0.1963, 0.0928], ["O", "8f", 0.1968, 0.4519, 0.4197]], "relaxed_in": "r²SCAN+U (U = 1 eV on Np)", "starting_structure": "a calculated one from the Alexandria database"}, "ground_state": {"method": "r²SCAN+U", "program": "dft", "energy_above_hull_meV_per_atom": 0, "magnetic_order": "antiferromagnetic"}, "notes_on_the_results": {"notes": ["At Np the calculation gives a quadrupole coupling eQVzz of −81.85 mm/s, from Vzz = −41.8 at 80° to its shortest bond (to O) and η = 0.58, with Vzz in 10²¹ V/m².", "No quadrupole coupling is given as a value, since the f shell may be partly filled, and this calculation can't be relied on for which of its orbitals are filled.", "No hyperfine field is given, since at Np it usually comes mostly from the 5f electrons' orbital moment, which needs spin–orbit coupling.", "The remaining notes are on the crystal's structure and ground state.", "The electrons with a U may settle in several states, and this is the lowest that a search found in this cell."]}, "run_times": {"this_property": ["r²SCAN single point, 2 runs (16 atoms, spin-polarised): 20 s (45 k-points) and 63 s (160 k-points) on 16 vCPUs (Intel Xeon).", "r²SCAN single point with electric field gradients (16 atoms, 160 k-points, spin-polarised, 800 eV cutoff): 2.3 min on 16 vCPUs (Intel Xeon).", "Together these used 58 vCPU-minutes."]}}